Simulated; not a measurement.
{"formula": "La8Sb5Te", "space_group": "I-4", "property": "electric field gradients and quadrupole couplings", "method": {"name": "r²SCAN+rVV10", "program": "dft", "known_error": "In our tests on 74 crystals, none a known magnet or with a U, 83 quadrupole couplings lay typically 10% from the measured ones, but small ones can be far off, and in four salts with nearly degenerate d orbitals Fe's Mössbauer splittings were mostly 1.6 to 3 times too large."}, "notes": ["The gradients are for atoms at rest. Vzz is the tensor's principal value of largest size. A coupling is the size of eQVzz/h, for the isotope's tabulated quadrupole moment Q (Stone, IAEA, INDC(NDS)-0833, 2021). A site's number counts its element's sites in the structure's order.", "Spin–orbit coupling is left out, which can move the gradients at and beside Sb and Te. In our tests it moved some heavy elements' by next to nothing, and Bi's in Bi₂Se₃ by over half.", "The gradients are those of the magnetic state, whose order, uneven filling of the orbitals or slight distortion can give a site a gradient or an asymmetry that the structure's symmetry forbids. Where it makes a site's atoms differ, the largest is given. An NQR line leaves out the hyperfine field of that order, which would split it."], "caution": "Some of these results are doubtful; see the notes after them.", "values": {"sites": {"La1": {"Vzz_1e21_V_per_m2": -6.12, "asymmetry": 0.37, "isotope": "139La", "quadrupole_coupling_size_MHz": 30.5, "highest_NQR_line_MHz": 6.44}, "La2": {"Vzz_1e21_V_per_m2": -5.32, "asymmetry": 0.8, "isotope": "139La", "quadrupole_coupling_size_MHz": 26.5, "highest_NQR_line_MHz": 5.3}, "Sb1": {"Vzz_1e21_V_per_m2": 7.06, "asymmetry": 0.0, "Vzz_axis": "along c", "isotope": "121Sb", "quadrupole_coupling_size_MHz": 92.6, "highest_NQR_line_MHz": 27.8}, "Sb2": {"Vzz_1e21_V_per_m2": 6.11, "asymmetry": 0.18, "Vzz_axis": "at right angles to c", "isotope": "121Sb", "quadrupole_coupling_size_MHz": 80.2, "highest_NQR_line_MHz": 23.9}, "Te": {"Vzz_1e21_V_per_m2": 7.47, "asymmetry": 0.0}}}, "structure": {"cell": {"a": 9.651, "c": 9.672}, "sites": [["La", "8g", 0.0718, 0.1774, 0.3037], ["La", "8g", 0.0722, 0.3194, 0.9437], ["Sb", "2a", 0, 0, 0], ["Sb", "8g", 0.1251, 0.2499, 0.6239], ["Te", "2c", 0, 0.5, 0.25]], "relaxed_in": "r²SCAN+rVV10", "starting_structure": "a calculated one from the Alexandria database"}, "ground_state": {"method": "r²SCAN+rVV10", "program": "dft", "energy_above_hull_meV_per_atom": 29, "magnetic_order": "ferromagnetic", "kind_of_order_is_decided_in_this_method": false}, "notes_on_the_results": {"notes": ["By Löwdin's projections, Sb1's p orbital along the axis of Vzz holds 1.24 electrons, and the two across it 1.26 each on average; Sb2's p orbital along the axis of Vzz holds 1.26 electrons, and the two across it 1.26 each on average. These counts move charge from anions to cations, so they compare only between sites with like neighbours, and to about 0.03 electron. In our tests an imbalance of under 0.2 electron followed the gradient poorly.", "At La1, La2 and Te, a coarser mesh of k-points may change the gradient by up to a quarter, or by 0.04 × 10²¹ V/m² where it is small.", "The remaining notes are on the crystal's structure and ground state.", "The magnetic order is undecided, since the lowest states are too close to rank with confidence. DFT often gives a metal weak moments that the real one lacks, so this one's may not be real."]}, "run_times": {"this_property": ["r²SCAN+rVV10 single point with electric field gradients, 2 runs (14 atoms, spin-polarised): 1.7 min (192 k-points) and 3.9 min (500 k-points) on 16 vCPUs (Intel Xeon).", "r²SCAN+rVV10 single point (14 atoms, 192 k-points, spin-polarised): 2.4 min on 16 vCPUs (Intel Xeon).", "Together these used 2.1 vCPU-hours."]}}